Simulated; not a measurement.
{"formula": "Na2AlSi3O8(OH)", "space_group": "P-1", "property": "refractive index and optical absorption", "method": {"name": "r²SCAN by independent particles, moved to HSE06's gap, without excitons, local fields, phonons or spin–orbit coupling", "program": "dft", "known_error": "In our tests on 54 crystals with direct gaps over 1.2 eV, it missed the refractive index measured below the gap by 3% on average, while Abbe numbers were about a quarter too high, and absorption near the edge was often only half the measured."}, "notes": ["The onsets share the error of HSE06's gap. In our tests on 19 crystals other than halides to which it gave over 6 eV, HSE06 missed the measured gap, mostly an edge of absorption, by 0.65 eV on average, and was usually too narrow.", "The remaining notes are on the crystal's structure and ground state.", "The gap in r²SCAN is typically 20 to 30% too narrow, by our tests."], "values": {"refractive_index_at_long_wavelengths": 1.51, "electronic_permittivity": 2.28, "refractive_index_at_589_nm": 1.52, "refractive_index_at_589_nm_by_polarisation": {"at 40° from a": 1.51, "at 48° from c": 1.51, "at 38° from b": 1.54}, "birefringence_at_long_wavelengths": 0.028, "birefringence_at_589_nm": 0.029, "abbe_number": 78, "onset_of_direct_absorption_at_1_per_μm_eV": 7.1, "onset_above_band_gap_eV": 0.58, "onset_of_direct_absorption_at_10_per_μm_eV": 8.21, "direct_absorption_at_589_nm_per_μm": 0, "efficiency_of_an_ideal_solar_cell_0.5_μm_thick_by_direct_absorption_percent": 0.0}, "measured": ["Measured: refractive index 1.508 (ussingite, at 589 nm, biaxial crystal).", "Measured: refractive index 1.508 (ussingite, at 589 nm, single tabulated index).", "Measured: size of the birefringence 0.039 (ussingite, single crystal, at 589 nm)."], "structure": {"cell": {"a": 7.184, "b": 7.265, "c": 8.646, "alpha": 80.21, "beta": 79.17, "gamma": 64.34}, "sites": [["Na", "2i", 0.1151, 0.215, 0.0545], ["Na", "2i", 0.2615, 0.4132, 0.4429], ["Al", "2i", 0.4545, 0.8038, 0.8528], ["H", "2i", 0.0866, 0.4337, 0.7498], ["Si", "2i", 0.0823, 0.0941, 0.6939], ["Si", "2i", 0.3068, 0.9453, 0.3636], ["Si", "2i", 0.3934, 0.4021, 0.813], ["O", "2i", 0.0266, 0.331, 0.6472], ["O", "2i", 0.126, 0.9558, 0.269], ["O", "2i", 0.1397, 0.4997, 0.8195], ["O", "2i", 0.2018, 0.9977, 0.8502], ["O", "2i", 0.2309, 0.9543, 0.5504], ["O", "2i", 0.3649, 0.1334, 0.2869], ["O", "2i", 0.4567, 0.2371, 0.9653], ["O", "2i", 0.4771, 0.5764, 0.7958], ["O", "2i", 0.4942, 0.278, 0.6524]], "relaxed_in": "r²SCAN", "starting_structure": "a measured one from the Crystallography Open Database"}, "ground_state": {"method": "r²SCAN", "program": "dft", "energy_above_hull_meV_per_atom": 0, "magnetic_order": "none"}, "notes_on_the_results": {"notes": ["Every transition is moved up by 1.11 eV, which makes the least direct gap 6.54 eV, as in HSE06. The band gap in HSE06 is 6.52 eV, and without phonons nothing is absorbed between the two.", "The transition across r²SCAN's least direct gap, at Γ, is weak: its Kane energy 2|p|²/m is 0.27 eV, as a mean over polarisations. That is summed over the 2 transitions within about 0.03 eV of the lowest. The first transition at that point whose mean Kane energy is 1 eV or more lies 1.11 eV higher.", "Direct absorption that is under 1 per μm, but can still matter in a thick piece, begins at the least direct gap of 6.54 eV.", "Some polarisation reaches 1 per μm at 6.69 eV, and at 7.50 eV all of them do, a spread of 0.81 eV. The first polarisation lies at 23° from c and the last at 27° from b, 81° apart.", "Up to 14 eV, the mean ε₂, smoothed, has a peak of 2.5 at 11.9 eV."]}, "run_times": {"this_property": ["HSE06 single point with band energies (32 atoms, 18 k-points, bands at 7 k-points): 45 s on 16 vCPUs (AMD EPYC).", "r²SCAN single point with independent-particle optics, 2 runs (32 atoms, 48 k-points): 15 s (1 k-point for the optics, 58 empty bands) and 3.0 min (89 empty bands) on 16 vCPUs (AMD EPYC).", "Together these used 64 vCPU-minutes."]}}